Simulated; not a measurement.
{"formula": "C12H22Cl2MgN10O6", "space_group": "P-1", "property": "band gap", "method": {"name": "HSE06, without phonons or spin–orbit coupling, but for the values that name the coupling", "program": "dft", "known_error": ""}, "notes": ["Coordinates of k are in the reciprocal axes of the conventional cell."], "caution": "The crystal's structure or ground state is in some doubt; see the notes after the results.", "values": {"band_gap_eV": 3.95, "gap_type": "indirect", "valence_top_at": "zone-boundary point k = (0.5, 0, 0)", "conduction_bottom_at": "zone-boundary point k = (0, 0.5, −0.5)", "least_direct_gap_eV": 4.04, "least_direct_gap_at": "zone-boundary point k = (0.5, −0.5, 0.5)", "band_gap_with_spin_orbit_eV": 3.95}, "structure": {"cell": {"a": 7.041, "b": 8.486, "c": 9.365, "alpha": 92.97, "beta": 90.9, "gamma": 110.11}, "sites": [["Mg", "1a", 0, 0, 0], ["C", "2i", 0.188, 0.47, 0.3179], ["C", "2i", 0.2314, 0.5002, 0.4631], ["C", "2i", 0.3392, 0.0893, 0.5339], ["C", "2i", 0.3869, 0.6442, 0.5131], ["C", "2i", 0.4523, 0.72, 0.2718], ["C", "2i", 0.5, 0.2429, 0.5831], ["O", "2i", 0.0626, 0.1883, 0.8596], ["O", "2i", 0.2126, 0.9208, 0.9004], ["O", "2i", 0.2313, 0.1661, 0.1363], ["N", "2i", 0.108, 0.8498, 0.533], ["N", "2i", 0.1261, 0.8987, 0.4019], ["N", "2i", 0.2411, 0.967, 0.6182], ["N", "2i", 0.2708, 0.049, 0.3984], ["N", "2i", 0.3, 0.5802, 0.228], ["H", "2i", 0.004, 0.1722, 0.7606], ["H", "2i", 0.0691, 0.3609, 0.2707], ["H", "2i", 0.1306, 0.3087, 0.8802], ["H", "2i", 0.1416, 0.4105, 0.5347], ["H", "2i", 0.2288, 0.9362, 0.796], ["H", "2i", 0.2335, 0.8153, 0.9164], ["H", "2i", 0.258, 0.1318, 0.232], ["H", "2i", 0.2737, 0.5581, 0.1176], ["H", "2i", 0.3642, 0.2276, 0.1017], ["H", "2i", 0.4191, 0.6698, 0.6273], ["H", "2i", 0.468, 0.2011, 0.811], ["Cl", "2i", 0.2992, 0.5796, 0.8988]], "relaxed_in": "r²SCAN+rVV10", "starting_structure": "a measured one from the Crystallography Open Database"}, "ground_state": {"method": "r²SCAN+rVV10", "program": "dft", "energy_above_hull_meV_per_atom": 200, "band_gap_eV": 3.17, "magnetic_order": "none"}, "notes_on_the_results": {"notes": ["Spin–orbit coupling doesn't change the gap in r²SCAN on this structure, and so is taken not to change HSE06's.", "The remaining notes are on the crystal's structure and ground state.", "The crystal's relaxation moved far from the starting structure.", "Its volume ends 6% smaller than in the measured structure from which it began. The calculation leaves out thermal and zero-point expansion."]}, "run_times": {"this_property": ["HSE06 single point with band energies (53 atoms, 12 k-points, bands at 6 k-points): 27 s on 16 vCPUs (AMD EPYC).", "r²SCAN single point, 2 runs (53 atoms): 8 s (24 k-points) and 16 s (80 k-points) on 16 vCPUs (AMD EPYC).", "r²SCAN single point with band energies, 3 runs (53 atoms, 24 k-points): from 10 s (bands at 15 k-points) to 30 s (bands at 107 k-points) on 16 vCPUs (AMD EPYC), summing to 67 s.", "r²SCAN+SOC single point with band energies (53 atoms, 24 k-points, with a search for the band edges over many further k-points): 24 s on 16 vCPUs (AMD EPYC).", "Together these used 38 vCPU-minutes.", "Of these, the runs added for a study of the band edges with spin–orbit coupling (methods run: r²SCAN, r²SCAN+SOC) used 31 vCPU-minutes.", "A calculation may also rest on runs that weren't added for it."]}}